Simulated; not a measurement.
{"material": "AlN with Be on 2.08% of the cation sites and O on 2.08% of the anion sites, stress-free", "wanted": "its permittivity, stiffness and piezoelectric constants", "series": ["AlN with 1 X on cation sites and 1 O on anion sites, in a cell of 48 formula units, stress-free: the element X changes", "Wurtzites with 1 Be on cation sites and 1 O on anion sites, in a cell of 48 formula units, stress-free: the host changes", "AlN with n Be on cation sites and n O on anion sites, in a cell of 48 formula units, stress-free: the number n changes"], "method": "Plane-wave PAW DFT in our DFT code, at 0 K, in a neutral periodic cell of 48 formula units, Al47BeN47O, with a smooth cutoff centred at 570 eV (510 in HSE06). Structures were searched with the learned potential PET-MAD, and relaxed on the forces of r²SCAN+rVV10. The cations are in one fixed quasi-random arrangement. Vacancies and guest anions are on the lowest sites that a search of the stress-free phase found. The cell's a and c are relaxed, and it keeps its hexagonal shape. Values in r²SCAN, PBEsol, LDA and HSE06 are each relaxed again in that functional, on its own lattice. Gaps are between the last filled and the first empty level on four k-points that include Γ, after a search for lower electronic states. Optical permittivities and Born charges are by perturbation theory, on k-points that our DFT code refines. The ions' harmonic response, the stiffness and the Berry phases are by finite differences on the k-point (¼, ¼, ¼), and in HSE06 on those four points.", "definitions": "Permittivities are relative and at fixed strain, stiffnesses are at fixed field, and piezoelectric constants are the proper ones. All are those of one domain, with no part from moving walls, hopping defects or a change of phase. Axis 3 is c, from a cation to the anion that it bonds along c, and the tensors are averaged about it. d33f = e33/C33 and e31f = e31 − e33·C13/C33 are a clamped film's, kt² = e33²/(e33² + ε₀·ε33·C33), and the sound speed is the longitudinal one at open circuit. The effective polar frequency is that at which one vibration with all the Born charges' strength would give the ions' part of the permittivity. The shifts are means along axis 3, for a field or a strain along it, and linearity is tested only there. Coordinations are Hoppe's effective ones.", "known_errors": ["Mean errors of r²SCAN+rVV10 against measurements at room temperature, with marks that were set beforehand: undoped wurtzites' stiffness, 5% on 15 values (mark 10%); undoped wurtzites' piezoelectric constants, 17% on 6 values (mark 20%); undoped wurtzites' static permittivity, 8% on 5 values (mark 15%); AlScN's stiffness, 5% on 14 values (mark 10%) and 8% on 6 changes with doping (mark 50%); AlScN's piezoelectric constants e, 10% on 11 values (mark 20%) and 22% on 2 changes with doping (mark 50%); AlScN's piezoelectric constants d, 13% on 7 values (mark 30%); d33 in wurtzite alloys other than AlScN, 57% on 4 values (mark 30%), which misses; their gain in d33, 37% on 6 changes with doping (mark 50%); AlN alloys' coupling, 36% on 7 values (mark 30%) and 65% on 2 changes with doping (mark 50%), which misses; AlN alloys' sound speed, 6% on 5 values (mark 7%) and 20% on 3 changes with doping (mark 50%); AlN alloys' static permittivity, 19% on 8 values (mark 20%); wurtzites' optical permittivity, 12% on 11 values (mark 10%) and 37% on 5 changes with doping (mark 50%), which misses.", "For AlN and its alloys alone, the sizes were off by these amounts: static permittivity −35 to +15% (9 values); constants e −13 to +24% (14 values); constants d −22 to +28% (9 values); coupling −4 to +94% (7 values); stiffness −16 to +14% (19 values); optical permittivity −6 to −3% (3 values).", "Most alloys' measured values are films' or resonators', and laboratories differ by up to about half, so that error may not all be the method's. Strained films, GaN's piezoelectric constants and hosts other than AlN, GaN and ZnO weren't checked against measurements.", "Against denser k-meshes, in three alloys, the semilocal permittivities, stiffnesses and e33 moved by 0.2% at most, and the shears' e by under 2%.", "In 8 polar cells VASP, along our DFT code's patterns of shifts, differed on average by 12.6% in the ions' part of ε33, 1.2% in e33 and 0.3% in C33.", "In 12 nitride alloys, the standard deviation between two or three quasi-random arrangements was 0 to 8% in e33, 1 to 12% in d33f and 0 to 5% in ε33."], "phases": {"wurtzite": {"static_permittivity_33": {"r²SCAN+rVV10": 9.12, "r²SCAN": 9.14, "PBEsol": 9.78, "LDA": 9.52, "HSE06": 9.12}, "static_permittivity_11": {"r²SCAN+rVV10": 7.77, "r²SCAN": 7.78, "PBEsol": 8.28, "LDA": 8.1, "HSE06": 7.73}, "optical_permittivity_33": {"r²SCAN+rVV10": 4.35, "r²SCAN": 4.33, "PBEsol": 4.73, "LDA": 4.63, "HSE06": 4.28}, "optical_permittivity_11": {"r²SCAN+rVV10": 4.16, "r²SCAN": 4.15, "PBEsol": 4.51, "LDA": 4.42, "HSE06": 4.1}, "e33_C_per_m2": {"r²SCAN+rVV10": 1.52, "r²SCAN": 1.47, "PBEsol": 1.6, "LDA": 1.66, "HSE06": 1.54}, "e31_C_per_m2": {"r²SCAN+rVV10": -0.57, "r²SCAN": -0.55, "PBEsol": -0.6, "LDA": -0.63, "HSE06": -0.57}, "e15_C_per_m2": {"r²SCAN+rVV10": -0.3, "r²SCAN": -0.28, "PBEsol": -0.32, "LDA": -0.34, "HSE06": -0.31}, "d33_pm_per_V": {"r²SCAN+rVV10": 5.1, "r²SCAN": 4.9, "PBEsol": 6.0, "LDA": 6.0, "HSE06": 5.3}, "d31_pm_per_V": {"r²SCAN+rVV10": -2.1, "r²SCAN": -2.0, "PBEsol": -2.5, "LDA": -2.4, "HSE06": -2.1}, "d15_pm_per_V": {"r²SCAN+rVV10": -2.5, "r²SCAN": -2.3, "PBEsol": -2.9, "LDA": -3.0, "HSE06": -2.5}, "d33f_pm_per_V": {"r²SCAN+rVV10": 3.98, "r²SCAN": 3.86, "PBEsol": 4.55, "LDA": 4.52, "HSE06": 4.07}, "e31f_C_per_m2": {"r²SCAN+rVV10": -0.99, "r²SCAN": -0.95, "PBEsol": -1.08, "LDA": -1.13, "HSE06": -1.01}, "thickness_coupling_kt2_percent": {"r²SCAN+rVV10": 7.0, "r²SCAN": 6.6, "PBEsol": 7.8, "LDA": 8.2, "HSE06": 7.2}, "C33_GPa": {"r²SCAN+rVV10": 382, "r²SCAN": 381, "PBEsol": 351, "LDA": 368, "HSE06": 378}, "C11_GPa": {"r²SCAN+rVV10": 401, "r²SCAN": 400, "PBEsol": 371, "LDA": 388, "HSE06": 399}, "C12_GPa": {"r²SCAN+rVV10": 137, "r²SCAN": 135, "PBEsol": 133, "LDA": 140, "HSE06": 138}, "C13_GPa": {"r²SCAN+rVV10": 106, "r²SCAN": 104, "PBEsol": 105, "LDA": 111, "HSE06": 108}, "C44_GPa": {"r²SCAN+rVV10": 121, "r²SCAN": 122, "PBEsol": 110, "LDA": 114, "HSE06": 122}, "sound_speed_along_c_km_per_s": {"r²SCAN+rVV10": 11.21, "r²SCAN": 11.2, "PBEsol": 10.84, "LDA": 10.98, "HSE06": 11.17}, "gap_eV": {"r²SCAN+rVV10": 4.86, "r²SCAN": 4.87, "PBEsol": 4.07, "LDA": 4.37, "HSE06": 5.59}, "lattice_constants_A": {"r²SCAN+rVV10": [3.101, 4.961], "r²SCAN": [3.104, 4.968], "PBEsol": [3.11, 4.971], "LDA": [3.085, 4.932], "HSE06": [3.102, 4.957]}, "what_explains_them_in_r²SCAN+rVV10": {"c_over_a": 1.6, "mean_u": 0.3811, "least_and_most_buckling_of_a_column_A": [0.58, 0.69], "volume_per_cation_site_A3": 20.65, "density_g_per_cm3": 3.269, "by_element": {"Al": {"coordination": 4.0, "bond_A": 1.887, "bader_charge_e": 2.5, "born_charge_11_33_e": [2.53, 2.68], "shift_against_N_pm_per_MV_per_cm": 0.2, "shift_against_N_pm_per_percent_of_strain": 0.94}, "Be": {"coordination": 3.0, "bond_A": 1.718, "bader_charge_e": 1.73, "born_charge_11_33_e": [1.7, 1.93], "shift_against_N_pm_per_MV_per_cm": 0.21, "shift_against_N_pm_per_percent_of_strain": 0.77}, "N": {"coordination": 4.0, "bond_A": 1.883, "bader_charge_e": -2.5, "born_charge_11_33_e": [-2.52, -2.67]}, "O": {"coordination": 3.0, "bond_A": 1.853, "bader_charge_e": -1.77, "born_charge_11_33_e": [-2.2, -2.46], "shift_against_N_pm_per_MV_per_cm": -0.04, "shift_against_N_pm_per_percent_of_strain": -0.38}}, "largest_shear_stress_that_the_held_shape_leaves_GPa": 0.5, "vacancies'_and_guest_anions'_sites": [{"what": "O", "bonded_sites": ["Al", "Al", "Al", "Be"], "nearest_dopant_A": 1.9}], "effective_polar_frequency_11_33_per_cm": [675, 623], "ions'_part_of_the_permittivity_33": {"linear": 4.78, "between fields of ±1 MV/cm": 4.77}, "with_the_ions_clamped": {"e33_C_per_m2": -0.43, "C33_GPa": 473}, "ions'_part_of_e33_C_per_m2": {"linear": 1.95, "between strains of ±0.5%": 1.95}}}}, "changes": {"from": "AlN, stress-free", "the wurtzite phase's static permittivity along c": {"r²SCAN+rVV10": -0.03, "r²SCAN": -0.03, "PBEsol": -0.01, "LDA": -0.01, "HSE06": -0.03, "methods_agree_on_the_sign": "too close to tell"}, "the wurtzite phase's e33, in C/m²": {"r²SCAN+rVV10": 0.01, "r²SCAN": 0.01, "PBEsol": 0.01, "LDA": 0.02, "HSE06": 0.01, "methods_agree_on_the_sign": "too close to tell"}, "the wurtzite phase's d33 with its plane clamped, in pm/V": {"r²SCAN+rVV10": 0.06, "r²SCAN": 0.05, "PBEsol": 0.07, "LDA": 0.09, "HSE06": 0.05, "methods_agree_on_the_sign": "too close to tell"}, "the wurtzite phase's thickness coupling kt², in %": {"r²SCAN+rVV10": 0.2, "r²SCAN": 0.2, "PBEsol": 0.2, "LDA": 0.3, "HSE06": 0.1, "methods_agree_on_the_sign": "too close to tell"}, "the wurtzite phase's C33, in GPa": {"r²SCAN+rVV10": -2, "r²SCAN": -3, "PBEsol": -3, "LDA": -3, "HSE06": -3, "methods_agree_on_the_sign": "yes"}}, "r²SCAN+rVV10_structure_of_the_wurtzite_phase": {"cell_A": [[9.302, 0.0, 0.0], [0.0, 10.741, 0.0], [0.0, 0.0, 9.922]], "fractional_positions": {"Al": "0.9999 0.9996 0.9992; 0.1674 0.2491 0.0000; 0.9999 0.1665 0.2493; 0.1665 0.4155 0.2501; 0.9964 0.9998 0.4992; 0.1698 0.2460 0.5004; 0.0006 0.1663 0.7495; 0.1666 0.4162 0.7498; 0.9998 0.4996 0.9996; 0.1661 0.7503 0.9992; 0.9985 0.6658 0.2495; 0.1650 0.9160 0.2475; 0.9999 0.4984 0.4999; 0.1645 0.7477 0.4992; 0.9996 0.6670 0.7493; 0.1702 0.9185 0.7468; 0.3330 0.9999 0.9998; 0.4991 0.2494 0.0001; 0.3333 0.1638 0.2544; 0.4991 0.4158 0.2498; 0.4996 0.2489 0.4999; 0.3337 0.1654 0.7476; 0.4997 0.4165 0.7499; 0.3328 0.4998 0.9998; 0.4992 0.7508 0.0000; 0.3327 0.6665 0.2493; 0.4967 0.9179 0.2543; 0.3326 0.4999 0.4997; 0.4968 0.7538 0.5004; 0.3330 0.6671 0.7494; 0.4988 0.9174 0.7476; 0.6655 0.9997 0.9998; 0.8331 0.2497 0.9997; 0.6661 0.1663 0.2500; 0.8326 0.4163 0.2498; 0.6643 0.0001 0.4999; 0.8338 0.2495 0.4998; 0.6668 0.1667 0.7500; 0.8332 0.4166 0.7497; 0.6660 0.4998 0.9999; 0.8326 0.7497 0.9995; 0.6649 0.6668 0.2500; 0.8311 0.9161 0.2494; 0.6654 0.5002 0.4998; 0.8310 0.7493 0.4998; 0.6657 0.6667 0.7498; 0.8335 0.9164 0.7495", "Be": "0.3633 0.0151 0.5135", "N": "0.9990 0.9993 0.1912; 0.1675 0.2487 0.1916; 0.0012 0.1647 0.4402; 0.1668 0.4146 0.4411; 0.0012 0.9991 0.6884; 0.1667 0.2498 0.6911; 0.0000 0.1661 0.9407; 0.1664 0.4161 0.9410; 0.9997 0.4993 0.1907; 0.1654 0.7499 0.1911; 0.9983 0.6657 0.4406; 0.0001 0.5001 0.6908; 0.1662 0.7514 0.6884; 0.9998 0.6666 0.9404; 0.1667 0.9167 0.9390; 0.3304 0.9986 0.1911; 0.4987 0.2489 0.1915; 0.3353 0.1599 0.4448; 0.4990 0.4163 0.4407; 0.3348 0.0007 0.6837; 0.5006 0.2503 0.6910; 0.3333 0.1659 0.9397; 0.4994 0.4164 0.9411; 0.3327 0.4999 0.1909; 0.4987 0.7511 0.1916; 0.3311 0.6680 0.4402; 0.4936 0.9212 0.4447; 0.3329 0.5003 0.6907; 0.4994 0.7499 0.6911; 0.3325 0.6668 0.9407; 0.4991 0.9169 0.9396; 0.6645 0.9995 0.1912; 0.8331 0.2496 0.1907; 0.6675 0.1668 0.4408; 0.8327 0.4163 0.4408; 0.6675 0.0001 0.6910; 0.8340 0.2497 0.6908; 0.6664 0.1665 0.9411; 0.8329 0.4165 0.9408; 0.6658 0.4998 0.1910; 0.8322 0.7494 0.1906; 0.6636 0.6675 0.4410; 0.8314 0.9160 0.4404; 0.6664 0.5000 0.6908; 0.8327 0.7498 0.6907; 0.6658 0.6666 0.9410; 0.8331 0.9166 0.9407", "O": "0.1494 0.9081 0.4339"}}, "run_times": ["one phase's search with PET-MAD, and its r²SCAN+rVV10 relaxations in our DFT code, 2 runs (96 atoms): 276 to 311 s each on 8 vCPUs (AMD EPYC, Intel Xeon).", "r²SCAN+rVV10 relaxations and responses to fields and strains, for 1 phase, in our DFT code (96 atoms): 863 s on 16 vCPUs (Intel Xeon 6975P-C).", "the phases relaxed again in r²SCAN, in our DFT code, with steps from PET-MAD (96 atoms): 69 s on 8 vCPUs (AMD EPYC 9755).", "r²SCAN relaxations and responses to fields and strains, for 1 phase, in our DFT code (96 atoms): 296 s on 16 vCPUs (AMD EPYC).", "the phases relaxed again in PBEsol, in our DFT code, with steps from PET-MAD (96 atoms): 28 s on 8 vCPUs (AMD EPYC 9755).", "PBEsol relaxations and responses to fields and strains, for 1 phase, in our DFT code (96 atoms): 651 s on 16 vCPUs (AMD EPYC 9755).", "the phases relaxed again in LDA, in our DFT code, with steps from PET-MAD (96 atoms): 23 s on 8 vCPUs (AMD EPYC 9755).", "LDA relaxations and responses to fields and strains, for 1 phase, in our DFT code (96 atoms): 455 s on 16 vCPUs (AMD EPYC 9755).", "HSE06 relaxations and responses to fields and strains, for 1 phase, in our DFT code (96 atoms): 3,778 s on 16 vCPUs (Intel Xeon 6975P-C)."]}